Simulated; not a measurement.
{"formula": "C10H8CaCuO11", "space_group": "C2/c", "property": "relaxed structure and formation energy", "method": {"name": "r²SCAN+rVV10", "program": "dft", "known_error": "On molecular and organic crystals with hydrogen in our tests, none with a Hubbard U, it put 14 formation energies 0.1 eV per atom below their measured enthalpies, and made volumes 5% too small, on average. Its competing phases and elements may have used any of our builds. Put on one zero, their energies agreed within 0.13 meV per atom in nine of ten, but about one magnetic run in fifty ended in another state."}, "notes": ["DFT took every step of the relaxation. No distortion of lower symmetry was looked for, except any that an order of spins or orbitals brings, so the crystal may be unstable against one.", "The hull is built from a list of measured and predicted phases of these elements, in the same method. Most of those were relaxed by a learned potential and then loosely by DFT, which in a few left the potential's cell as it was.", "In our tests the cohesive energies of 22 transition metals missed by 0.4 eV per atom on average, and a compound carries its elements' errors in proportion.", "The formation energy leaves out zero-point energy, which matters with so much hydrogen.", "An organic compound can lie far above the hull and still keep, since its bonds change only over high barriers.", "The groups are judged by their atoms' distances, and leave out bonds to metals.", "A label such as H1 counts that element's sites, in the structure's order.", "Our list of phases has no other structure of this formula, so none was compared.", "r²SCAN binds monovalent Cu in oxides too weakly against divalent Cu and the metal, by about 0.1 eV for each Cu atom in our test against measurement. So it makes Cu₂O unstable against CuO and Cu, though the real one is stable.", "Without a U, the gap in r²SCAN+rVV10 of a compound with moments on an open d shell can be several times too narrow.", "r²SCAN+rVV10 can choose the wrong magnetic order, or give one to a crystal that really has none."], "caution": "Some of these results are doubtful; see the notes after them.", "values": {"formation_energy_eV_per_atom": -0.95, "energy_above_hull_meV_per_atom": 133, "cohesive_energy_eV_per_atom": 5.26, "band_gap_eV": 1.91, "gap_is_direct": false, "least_direct_gap_eV": 1.92, "density_g_per_cm3": 2.08, "volume_Å3_per_atom": 10.5, "magnetic_order": "ferromagnetic", "kind_of_order_is_decided_in_this_method": false, "net_moment_μB_per_formula_unit": 1.0, "covalent_groups_of_non_metals_per_formula_unit": {"H2O": 3, "C10H2O8": 1}, "dimensions_of_bonding": 3, "is_polar": false, "nearest_neighbours_Å": {"H–O": 0.97, "H–C": 1.08, "C–O": 1.25, "C–C": 1.39, "Cu–O": 1.96, "Ca–O": 2.25}, "neighbours": {"Ca": "6 O (2 at 2.25, 2 at 2.31 and 2 at 2.38 Å) [CaO₆ octahedron, angles 87 to 94°]", "Cu": "5 O (2 at 1.96, 2 at 1.97 and 1 at 2.22 Å) [CuO₅ square pyramid; 2 more O at 2.84 Å]", "H1": "1 O at 0.97 Å, facing 1 O at 2.20 Å (O–H···O 156°)", "H2": "1 C at 1.08 Å", "H3 and H4": "1 O at 0.98 Å, facing 1 O at 1.78 to 1.80 Å (O–H···O 154 to 157°)", "C1 and C2": "2 O at 1.25 to 1.27 Å (124 to 126° apart) and 1 C at 1.49 to 1.50 Å", "C3": "1 H at 1.08 Å and 2 C at 1.39 Å (C–C–C 120°)", "C4 and C5": "3 C at 1.39 to 1.50 Å", "O1": "2 H at 0.97 Å (110° apart) and 1 Cu at 2.22 Å", "O2": "1 C at 1.27 Å and 1 Cu at 1.97 Å (C–O–Cu 113°)", "O3, O4 and O5": "1 C at 1.25 to 1.26 Å and 1 Ca at 2.25 to 2.38 Å", "O6": "2 H at 0.98 Å (103° apart) and 1 Cu at 1.96 Å"}, "lowest_mixture_of_other_formulas": [{"formula": "CaCO3·6H2O", "space_group": "C2/c", "share_of_atoms": 0.495, "formation_energy_eV_per_atom": -1.38, "structure_is_from": "the Materials Project"}, {"formula": "C", "share_of_atoms": 0.226}, {"formula": "CO2", "space_group": "Pa-3", "share_of_atoms": 0.194, "formation_energy_eV_per_atom": -1.384, "structure_is_from": "the Materials Project"}, {"formula": "CaCO3", "space_group": "Pnma", "share_of_atoms": 0.054, "formation_energy_eV_per_atom": -2.484, "structure_is_from": "the Materials Project"}, {"formula": "Cu", "share_of_atoms": 0.032}], "energy_above_that_mixture_meV_per_atom": 133}, "structure": {"cell": {"a": 13.542, "b": 14.019, "c": 8.889, "beta": 129.51}, "sites": [["Ca", "4e", 0, 0.1038, 0.25], ["Cu", "4e", 0, 0.3903, 0.25], ["H", "8f", -0.0098, 0.4117, 0.6523], ["H", "8f", 0.1004, 0.1348, 0.9723], ["H", "8f", 0.2142, 0.4471, 0.5589], ["H", "8f", 0.2171, 0.3377, 0.5701], ["C", "8f", 0.1393, 0.2885, 0.1828], ["C", "8f", 0.1551, 0.0888, 0.7398], ["C", "8f", 0.1664, 0.1851, 0.9853], ["C", "8f", 0.203, 0.2667, 0.0984], ["C", "8f", 0.2117, 0.1687, 0.8846], ["O", "4e", 0, 0.5485, 0.25], ["O", "8f", 0.0896, 0.3706, 0.1448], ["O", "8f", 0.1325, 0.2254, 0.2768], ["O", "8f", 0.1375, 0.0097, 0.7877], ["O", "8f", 0.124, 0.1083, 0.5776], ["O", "8f", 0.1582, 0.3919, 0.5214]], "relaxed_in": "r²SCAN+rVV10", "before_relaxation": {"source": "a measured one from the Crystallography Open Database", "space_group": "C2/c", "cell": {"a": 14.137, "b": 13.208, "c": 8.886, "beta": 126.37}, "sites": [["Ca", "4e", 0, 0.095, 0.25], ["Cu", "4e", 0, 0.3949, 0.25], ["H", "8f", 0.0204, 0.4105, 0.6887], ["H", "8f", 0.0924, 0.1513, 0.9294], ["H", "8f", 0.1535, 0.4412, 0.5764], ["H", "8f", 0.175, 0.3411, 0.5673], ["C", "8f", 0.1276, 0.2914, 0.1629], ["C", "8f", 0.1501, 0.0989, 0.7081], ["C", "8f", 0.1563, 0.192, 0.9569], ["C", "8f", 0.1961, 0.2696, 0.0871], ["C", "8f", 0.2073, 0.1722, 0.8657], ["O", "4e", 0, 0.565, 0.25], ["O", "8f", 0.091, 0.3797, 0.1421], ["O", "8f", 0.104, 0.2219, 0.2273], ["O", "8f", 0.1081, 0.0209, 0.7247], ["O", "8f", 0.1447, 0.122, 0.5671], ["O", "8f", 0.1473, 0.393, 0.5053]]}}, "measured": ["The calculation began from the structure of COD 1552773 (Meng et al., X-ray Structure Analysis Online, 2019, doi:10.2116/xraystruct.35.49)."], "notes_on_the_results": {"notes": ["The lowest orders that were compared lie within 1 meV per magnetic atom of each other, so in this method the crystal would order only below about 10 K, if at all, unless other pairs of spins couple more strongly.", "The crystal's relaxation moved far from the starting structure.", "Its cell's b ends 6% longer than in the measured structure from which it began, which is beyond the usual error.", "Started from a learned potential's guess instead, DFT ends with 28 of the 62 atoms over 0.15 Å from the places that are given, by up to 1.41 Å for H, in a cell that is strained by up to 4%, and with other spins. That is 652 meV higher for all 62 atoms together, or 11 meV per atom.", "The formation energy is relative to fcc Ca, fcc Cu, H₂ molecules, graphite and O₂ molecules.", "The magnetic order is undecided, since the lowest states are too close to rank with confidence.", "The gap depends on the order: in r²SCAN+rVV10 and on the same k-points, another state, with opposed spins and no net moment, has a gap that is 0.07 eV wider.", "The band gap is indirect, from Γ to the zone-boundary point k = (0.5, 0.5, −0.5). Both edges of the gap belong to the minority spin. The least direct gap within one spin lies at Γ. Here k is in the reciprocal axes of the conventional cell."]}, "run_times": {"relaxation_and_ground_state": ["The learned potential PET-MAD, first guess at the structure, which DFT may not use (62 atoms): 64 s on 4 vCPUs (AMD EPYC).", "r²SCAN+rVV10 single point, 37 runs: from 7 s (62 atoms, 12 k-points, light settings) to 85 s (62 atoms, 75 k-points, spin-polarised) on 16 vCPUs (AMD EPYC), summing to 16 min.", "r²SCAN+rVV10 relaxation, 6 runs (spin-polarised): from 17 s (62 atoms, 12 k-points, 2 steps) to 92 s (124 atoms, 8 k-points, 15 steps) on 16 vCPUs (AMD EPYC), summing to 4.7 min.", "r²SCAN+rVV10 single point with band energies, 3 runs (62 atoms, 75 k-points, spin-polarised): from 43 s (bands at 17 k-points) to 59 s (bands at 31 k-points) on 16 vCPUs (AMD EPYC), summing to 2.7 min.", "Together these used 6.3 vCPU-hours."]}}